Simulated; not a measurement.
{"property": "adsorption energy", "adsorbate": "RuO4", "adsorbate_name": "ruthenium tetroxide", "adsorbate_formula": "O4Ru", "surface": "bare amorphous InGaZnO₄", "series": ["Adsorption of compounds of Ru on bare amorphous InGaZnO₄, changing the ligands"], "definition": "The energy of the slab with one adsorbate, less those of the relaxed clean slab and the free adsorbate, so that a negative one means binding. It has no zero-point, thermal or spin–orbit term.", "method": "Plane-wave PAW DFT, with a dipole correction and Gaussian smearing of 0.01 eV, extrapolated to none. r²SCAN+rVV10 relaxed the slabs at a cutoff of 570 eV with the Γ point. rev-vdW-DF2, RPBE-D3, HSE06-D3 and ωB97M-V are self-consistent single points on those structures, at 510 eV (570 for ωB97M-V). D3 is the dftd3 library's, with zero damping for RPBE and Becke–Johnson damping for HSE06. The free adsorbate is in a box, at Γ. The DFT code's cutoffs are the middle of a smooth edge, and its single points have its search for lower electronic states. The slab's runs have no spin, and that with the adsorbate was tested for a magnetic state.", "slab": "The slab was cut from a glass that the learned potential PET-MAD-S 1.6 quenched from the melt, and that r²SCAN+rVV10 relaxed to zero stress. Its lower part is held, and carries three split water molecules. That potential placed the water, and annealed the slab, and r²SCAN+rVV10 then chose among several forms. Its cell has 51 O, 12 Zn, 12 In, 12 Ga and 6 H, and one adsorbate on one side, which is 0.86 per nm².", "search": "The learned potential PET-MAD with D3 and another learned potential proposed poses from 208 starts and 48 further moves. DFT took a few steps in 10 trials, and went on to relax 4. The search was for the whole molecule, and didn't look for its reactions, whose products may lie much lower. Starts were put in contact, so a barrier may lie between the gas and a structure here.", "known_errors": "Against 25 measured energies of small molecules on bare MgO, TiO₂ and ZnO, r²SCAN+rVV10 passed our check. It missed them by 0.12 eV on average (20% of their mean), always binding too strongly, and changes between like cases by 0.08 eV (23%). The other methods' errors in the energies were 9% in rev-vdW-DF2, 17% in RPBE-D3, 24% in HSE06-D3 and 19% in ωB97M-V. None of those adsorbates had Ru, so this case counts as unchecked. In 76 adsorptions of molecules on silicon and, less often, its oxide and nitride, mostly weak ones, the mean differences from our values corrected to CCSD(T) were 8% (0.05 eV) for r²SCAN+rVV10, 10% for rev-vdW-DF2, 12% for ωB97M-V, 15% for RPBE-D3 and 17% for HSE06-D3. In 70 random cases, two searches that were at least as thorough as this one differed by over 0.05 eV in five (by up to 1.2 eV, or about 50%), and in a sixth only one of them found a minimum with the molecule whole. So a lower structure is missed in a few per cent or more. In 25 cases, 1.3 to 2 times the area moved the energy by 0.02 eV on average (1%), and 0.19 at most. In 27 cases on nine crystalline faces, a slab half as thick again moved it by 0.01 eV on average (1%) and 0.08 at most, but on rutile TiO₂(110) the thickness moved it by up to 0.3 eV (12%). ", "notes": ["This is one patch of 1.2 nm² of one glass, whose sites differ from each other and from other patches'."], "adsorption_energy_eV": {"r²SCAN+rVV10": -1.3, "rev-vdW-DF2": -0.79, "RPBE-D3": -0.33, "HSE06-D3": -0.77, "ωB97M-V": -0.8}, "agreement": "The 5 functionals agree on the sign. They span 0.97 eV, or 75% of r²SCAN+rVV10's value.", "log10_of_the_desorption_rate_per_s": {"about": "Only an estimate, which takes the binding energy for the barrier. Its prefactor of 1e16 per second is assumed, and could be off by two or three powers of ten. Each 0.1 eV of error in the energy is about another, and r²SCAN+rVV10 mostly binds too strongly, so the true rate is probably higher, and may lie outside the range. A reaction may come first.", "150 °C": {"r²SCAN+rVV10": 1, "range_over_the_functionals": [1, 12]}, "300 °C": {"r²SCAN+rVV10": 5, "range_over_the_functionals": [5, 13]}}, "in_r²SCAN+rVV10": {"geometry": {"about": "A bond here is a distance within 0.4 Å of the sum of two covalent radii, or 0.3 Å with H.", "binding": "Its Ru is bonded to 2 O of the surface; 1 of its O is bonded to 1 In of the surface; 1 of its O is bonded to 1 Zn of the surface; 1 of its O is bonded to 1 Ga of the surface.", "bonds_to_the_surface": {"adsorbate Ru (which had bonds to 4 O) to surface O (which had bonds to 1 Ga and 1 In)": {"ang": [2.09], "bond_index_ICOBI": [0.42]}, "adsorbate O (which had bonds to 1 Ru) to surface In (which had bonds to 4 O)": {"ang": [2.23], "bond_index_ICOBI": [0.33]}, "adsorbate O (which had bonds to 1 Ru) to surface Zn (which had bonds to 3 O)": {"ang": [2.03], "bond_index_ICOBI": [0.15]}, "adsorbate Ru (which had bonds to 4 O) to surface O (which had bonds to 1 Ga, 1 In and 1 Zn)": {"ang": [2.42], "bond_index_ICOBI": [0.16]}, "adsorbate O (which had bonds to 1 Ru) to surface Ga (which had bonds to 4 O)": {"ang": [2.25], "bond_index_ICOBI": [0.25]}}, "height_of_its_lowest_O_over_the_outermost_O_ang": 0.22, "its_most_changed_bonds_free_and_adsorbed_ang": {"Ru–O": [[1.682, 1.785], [1.682, 1.748], [1.682, 1.747], [1.682, 1.672]]}, "largest_move_in_the_slab_but_for_H_ang": {"O": 0.42}, "shortest_distance_to_its_periodic_images_ang": 8.07}, "parts_of_the_energy_eV": {"straining_the_slab": 0.85, "straining_the_adsorbate": 2.02, "joining_the_two_in_those_shapes": -4.17}, "rVV10's_term_within_the_whole_eV": -0.45, "bader_charges_e": {"net_on_the_adsorbate's_atoms": -0.32, "at_its_closest_bonds_before_and_after": {"surface O (which had bonds to 1 Ga and 1 In)": [-1.18, -1.14], "surface In (which had bonds to 4 O)": [1.84, 1.91], "surface Zn (which had bonds to 3 O)": [1.28, 1.33], "adsorbate Ru (which had bonds to 4 O)": [2.42, 2.46]}}, "dipole_of_the_free_adsorbate_debye": 0.0, "shift_of_the_vacuum_level_on_adsorption_eV": -0.2, "vibrations": {"about": "Harmonic and unscaled. The slab is fixed but for atoms bonded to the adsorbate (unless 6.5 or more times as heavy as their partner), so some modes are partly the slab's. The zero-point change is with all of it fixed. The adsorbed list has only modes with over 12% of their kinetic energy on the adsorbate, so it may lack the Ru–O stretching against the surface, in which mostly the slab's lighter atom moves. Modes against the surface are rough, and those under 100 cm⁻¹ aren't listed.", "free_per_cm": [987, 986, 986, 966, 363, 363, 363, 336, 336], "adsorbed_per_cm": [970, 822, 805, 739, 663, 529, 519, 453, 425, 405, 376, 344, 337, 314, 295, 259, 233, 211, 192, 184, 140, 135], "change_of_zero_point_energy_on_adsorption_eV": 0.04}, "other_relaxed_structures": [{"binding": "Its Ru is bonded to 1 O of the surface.", "closest_bonds": ["adsorbate Ru (which had bonds to 4 O) to surface O (which had bonds to 1 Ga and 1 In), 2.46 Å"], "energy_from_the_same_zero_eV": -1.21}, {"binding": "1 of its O is bonded to 1 Zn of the surface; its Ru is bonded to 1 O of the surface.", "closest_bonds": ["adsorbate O (which had bonds to 1 Ru) to surface Zn (which had bonds to 3 O), 2.03 Å", "adsorbate Ru (which had bonds to 4 O) to surface O (which had bonds to 2 Ga), 2.41 Å"], "energy_from_the_same_zero_eV": -1.14}, {"binding": "1 of its O is bonded to 1 Zn of the surface.", "closest_bonds": ["adsorbate O (which had bonds to 1 Ru) to surface Zn (which had bonds to 3 O), 2.07 Å"], "energy_from_the_same_zero_eV": -1.1}], "structure": {"about": "In Å, from the slab's nearest atom, with z along the outward normal.", "cell_ang": [[10.829, 0.0, 0.0], [0.318, 10.751, 0.0], [0.0, 0.0, 28.0]], "adsorbate": ["Ru 0.91 2.01 2.15", "O 2.51 1.35 1.73", "O 1.05 2.26 3.79", "O -0.43 3.06 1.75", "O 0.12 0.46 1.98"], "nearest_atoms_of_the_slab": ["Zn 0.00 0.00 0.00", "O 2.00 3.68 1.51", "In 3.68 2.82 0.52", "Ga -0.76 3.28 -0.46", "O 0.52 1.89 -0.24", "O -0.18 5.02 -0.10", "O 3.30 1.42 -0.96", "Zn 3.32 -0.42 -0.66", "O -2.51 2.82 -0.64", "O -1.85 -0.13 -0.46", "Ga 1.65 5.01 0.29", "O 1.34 -1.23 -0.74", "O 5.57 3.28 0.81"]}}, "orbital_levels_from_the_vacuum_eV": {"about": "A thin slab's edges differ from a thick crystal's, and may be those of either face. An empty level within 1.2 eV of the vacuum is left out.", "r²SCAN+rVV10": {"clean_slab_over_the_whole_zone": {"highest_filled": -7.22, "lowest_empty": -5.28}, "free_adsorbate": {"highest_filled": -9.23, "lowest_empty": -5.73}, "with_the_adsorbate_on_the_mesh": {"highest_filled": -7.2, "lowest_empty": -6.42, "shares_of_those_on_the_adsorbate": [0.01, 0.94]}}, "HSE06": {"clean_slab_over_the_whole_zone": {"highest_filled": -8.01, "lowest_empty": -4.99}, "free_adsorbate": {"highest_filled": -10.05, "lowest_empty": -5.56}, "with_the_adsorbate_on_the_mesh": {"highest_filled": -7.96, "lowest_empty": -6.28, "shares_of_those_on_the_adsorbate": [0.0, 0.95]}}}, "runs_below": "They are those on the slab with its adsorbate, and any that ran out of memory. The references' had like inputs, and are left out with their warnings. The first steps were stopped after six on purpose, which the DFT code can call a failure.", "run_times": ["relaxations with a learned potential, and not DFT (98 atoms): 22 s on one shared H100.", "search for poses with the learned potential PET-MAD-S 1.6.0 and D3 (98 atoms): 705 s on 16 vCPUs (Intel Xeon).", "r²SCAN+rVV10 first steps from several poses in the DFT code, 3 runs (98 atoms): 149 to 234 s each on 8 vCPUs (AMD EPYC).", "r²SCAN+rVV10 relaxation, 3 runs (98 atoms): 58 to 398 s each on 8 vCPUs (AMD EPYC, Intel Xeon).", "r²SCAN+rVV10 forces at displaced structures, for vibrations, in the DFT code (98 atoms): 1,004 s on 8 vCPUs (AMD EPYC).", "r²SCAN+rVV10 single point, 4 runs (98 atoms): 156 to 339 s each on 8 vCPUs (AMD EPYC, Intel Xeon).", "rev-vdW-DF2 and RPBE single points (98 atoms): 37 s on 8 vCPUs (AMD EPYC).", "HSE06 single point (98 atoms): 484 s on 8 vCPUs (Intel Xeon).", "ωB97M-V single point (98 atoms): 1,252 s on 8 vCPUs (AMD EPYC)."]}